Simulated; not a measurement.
{"formula": "Rb3NaPb4", "space_group": "Cmcm", "property": "electric field gradients and quadrupole couplings", "method": {"name": "r²SCAN", "program": "dft", "known_error": "In our tests on 74 crystals, 83 quadrupole couplings of various elements lay typically 10% from the measured ones, and within 25% four times in five, though small ones can be far off."}, "notes": ["The gradients are for atoms at rest. Vzz is the tensor's principal value of largest size. A coupling is the size of eQVzz/h, for the isotope's tabulated quadrupole moment Q (Stone, IAEA, INDC(NDS)-0833, 2021). A site's number counts its element's sites in the structure's order.", "Spin–orbit coupling is left out, which can move the gradients at and beside Pb. In our tests it moved some heavy elements' by next to nothing, and Bi's in Bi₂Se₃ by over half.", "We haven't compared a gradient at Pb1 and Pb2 with measurement, so the known error doesn't cover it.", "The remaining notes are on the crystal's structure and ground state.", "Without spin–orbit coupling, the gap in r²SCAN of a compound of Pb, Bi or Po can be far wider than the real one, as it is in PbTe and Bi₂Te₃."], "caution": "Some of these results are doubtful; see the notes after them.", "values": {"sites": {"Rb1": {"Vzz_1e21_V_per_m2": 1.59, "asymmetry": 0.79, "isotope": "87Rb", "quadrupole_coupling_size_MHz": 5.14, "highest_NQR_line_MHz": 2.82}, "Rb2": {"Vzz_1e21_V_per_m2": -1.5, "asymmetry": 0.39, "isotope": "87Rb", "quadrupole_coupling_size_MHz": 4.85, "highest_NQR_line_MHz": 2.49}, "Na": {"Vzz_1e21_V_per_m2": -1.5, "asymmetry": 0.03, "Vzz_axis": "at 35° to its shortest bond (to Pb)", "isotope": "23Na", "quadrupole_coupling_size_MHz": 3.76, "highest_NQR_line_MHz": 1.88}, "Pb1": {"Vzz_1e21_V_per_m2": 11.1, "asymmetry": 0.94}, "Pb2": {"Vzz_1e21_V_per_m2": 23.9, "asymmetry": 0.58}}}, "structure": {"cell": {"a": 7.175, "b": 17.062, "c": 10.951}, "sites": [["Rb", "4c", 0, 0.2373, 0.25], ["Rb", "8f", 0, 0.389, 0.552], ["Na", "4a", 0, 0, 0], ["Pb", "8f", 0, 0.1761, 0.6105], ["Pb", "8g", 0.2279, 0.9508, 0.25]], "relaxed_in": "r²SCAN", "starting_structure": "a calculated one, made by putting other elements into a structure from the Materials Project or the Crystallography Open Database and relaxing it with the learned potential PET-OMat"}, "ground_state": {"method": "r²SCAN", "program": "dft", "energy_above_hull_meV_per_atom": 0, "magnetic_order": "none"}, "notes_on_the_results": {"notes": ["Among the atoms of Na, Vzz lies along 2 different directions.", "Where the asymmetry is near 1, Vzz's sign and axis say little."]}, "run_times": {"this_property": ["r²SCAN single point with electric field gradients (16 atoms, 72 k-points): 49 s on 4 vCPUs (Intel Xeon)."]}}